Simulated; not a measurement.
{"material": "amorphous Y₂O₃ on monolayer WSe₂", "family": "amorphous insulators on monolayer channels", "design": {"channel": "WSe2", "host": "Y", "guest": null, "share": 0.2, "nitrogen": 0}, "what": "one periodic stack of amorphous Y₂O₃ and monolayer WSe₂, with two interfaces", "formula": "W12Y46H8O73Se24", "method": "A stack is periodic, with one perfect trigonal prismatic sheet of 12 formula units between the two faces of a film of the insulator. The film was melted and quenched alone by the learned potential PET-MAD, with every mass set to 25 u, and four hydrogens on each face, which extra anions balance (two H₂O in an oxide). Restraints kept it within 21 Å, the anions apart, and each hydrogen on an anion near its face. That potential, with D3's dispersion, laid the sheet on the film and set the stack's height. Then r²SCAN+rVV10 relaxed its atoms for up to about eight steps at Γ, and r²SCAN at one other k-point lined up the sheet and the film's middle by the potentials at their atoms. The insulator's edges are medians over 6 cells of the glass alone, which PET-MAD quenched and r²SCAN relaxed. They are from PBE0 with 1/ε∞ of exact exchange, in one snapshot of PET-MAD's zero-point and 300 K vibrations. The sheet is cut from the 2H crystal, as r²SCAN+rVV10 relaxes that. Its edges are the free sheet's in HSE06, each moved as spin–orbit coupling moves r²SCAN's. The code is our DFT code, but for the crystal, the spin–orbit shifts and the glass's ε∞, which are VASP's.", "check_against_measurements": {"summary": "This method failed its check, against 20 barriers for holes by photoemission on MoS₂ and WS₂ of one or more layers. A change of insulator was 1.31 eV off (root mean square), where 0.5 was allowed and predicting no change gives 1.28. The values were 1.0 eV off, and the worst, one each of TiO₂ and ZnO, 2.5 eV. Three changes of channel on silica were 0.95 eV off, against 0.57. Six conduction edges by internal photoemission were from 0.4 eV too low to 1.4 eV too high. These figures are from before hydrogen was tethered to the anions in the melt. The channel's gap, which the barrier for electrons subtracts, is unchecked, as are the density, the permittivity and the bonds.", "properties": {}}, "caveats": ["The barriers rest on the dipoles of the film's faces, which the potential and the assumed amount of hydrogen set, and the standard errors leave that out. The potential feels no long-range field, and nothing keeps a film unpolarised. So a stack's barriers are for the film's middle, between faces whose own can differ by 2 eV. An insulator that is grown on a sheet may meet it quite differently, and its screening of the sheet's gap isn't included.", "A stack has a gap if r²SCAN gives it over 0.3 eV at its one k-point. The others are averaged in, and the mean is unsound if they are the majority.", "By our own rule, a cell is partly crystallised if its cations' strongest Bragg peak is over half a perfect crystal's. Glassy ones have 0.15 to 0.4 of it, and some lie between.", "The hybrid's gaps of these glasses can miss those of real films by about 2 eV either way. Silica's is 9.9 eV against a measured 8.9 (Afanas'ev and Stesmans, 2000).", "The quick quench leaves defects in some films, such as molecules of water, or silicon with under four anions."], "this_stack": {"electron_barrier_ev": 2.583, "hole_barrier_ev": 1.119, "r2scan_gap_at_one_k_point_ev": 1.762}, "mean_of_all_stacks": {"electron_barrier_ev": 2.55, "hole_barrier_ev": 1.151, "percent_with_a_gap": 100.0}, "partly_crystallised": false, "strongest_bragg_peak_of_the_cations": 0.347, "closest_pair_across_without_hydrogen": {"atoms": "Se–O", "angstrom": 2.99}, "hydrogens_on_no_anion": 0, "quench_ps": 14.7, "structure_from_learned_potential": {"lattice_angstrom": [[11.424, 0.0, 0.0], [-5.712, 9.894, 0.0], [0.0, 0.0, 23.493]], "sites_fractional": [["W", 0.1383, 0.6639, 0.0733], ["Se", 0.8047, 0.3274, 0.003], ["Se", 0.8044, 0.3296, 0.1441], ["W", 0.3045, 0.9957, 0.0723], ["Se", 0.9725, 0.6609, 0.0007], ["Se", 0.9715, 0.6631, 0.1434], ["W", 0.1373, 0.1599, 0.0721], ["Se", 0.8066, 0.8306, 0.0004], ["Se", 0.8079, 0.8287, 0.142], ["W", 0.3067, 0.4962, 0.0728], ["Se", 0.9713, 0.1632, 0.0021], ["Se", 0.972, 0.1608, 0.1437], ["W", 0.4725, 0.8299, 0.0727], ["Se", 0.1379, 0.4959, 0.004], ["Se", 0.1398, 0.4969, 0.1434], ["W", 0.4715, 0.3283, 0.0717], ["Se", 0.1393, 0.9959, 0.0001], ["Se", 0.1374, 0.9936, 0.1424], ["W", 0.6396, 0.6637, 0.0712], ["Se", 0.3038, 0.3283, 0.0015], ["Se", 0.3042, 0.3258, 0.142], ["W", 0.8052, 0.9956, 0.0726], ["Se", 0.4714, 0.6624, 0.001], ["Se", 0.4751, 0.6647, 0.1421], ["W", 0.6384, 0.1619, 0.0734], ["Se", 0.305, 0.8292, 0.0027], ["Se", 0.3058, 0.8304, 0.1437], ["W", 0.8063, 0.4963, 0.0725], ["Se", 0.4729, 0.1619, 0.0017], ["Se", 0.4707, 0.1624, 0.1435], ["W", 0.9733, 0.8285, 0.0711], ["Se", 0.6396, 0.4954, 0.0012], ["Se", 0.6371, 0.4964, 0.1416], ["W", 0.9709, 0.3283, 0.0738], ["Se", 0.6386, 0.996, 0.0018], ["Se", 0.6391, 0.9956, 0.1441], ["O", 0.3585, 0.4504, 0.7853], ["Y", 0.6679, 0.5729, 0.6339], ["O", 0.4184, 0.9382, 0.78], ["O", 0.0457, 0.9669, 0.6269], ["Y", 0.6301, 0.6286, 0.2799], ["Y", 0.0253, 0.4756, 0.7184], ["Y", 0.9502, 0.6356, 0.3196], ["Y", 0.1922, 0.4736, 0.328], ["O", 0.7591, 0.2223, 0.3188], ["Y", 0.2661, 0.5358, 0.631], ["O", 0.1507, 0.7575, 0.3642], ["Y", 0.5691, 0.5519, 0.8246], ["O", 0.0809, 0.3983, 0.4062], ["O", 0.425, 0.9122, 0.3134], ["O", 0.4697, 0.2558, 0.7748], ["Y", 0.2609, 0.0301, 0.6108], ["O", 0.8947, 0.6885, 0.6246], ["O", 0.26, 0.6416, 0.7095], ["Y", 0.7693, 0.1245, 0.7144], ["O", 0.9542, 0.9256, 0.4639], ["O", 0.3064, 0.1189, 0.8669], ["O", 0.8081, 0.7301, 0.3369], ["O", 0.9103, 0.0196, 0.3533], ["Y", 0.7274, 0.5078, 0.4696], ["O", 0.7043, 0.4574, 0.8279], ["O", 0.1247, 0.3574, 0.6923], ["O", 0.6472, 0.1484, 0.8726], ["O", 0.7608, 0.0165, 0.8012], ["Y", 0.6437, 0.932, 0.6022], ["O", 0.9228, 0.6774, 0.5008], ["O", 0.4284, 0.1762, 0.3099], ["O", 0.3528, 0.5075, 0.496], ["O", 0.1678, 0.1417, 0.7645], ["O", 0.3545, 0.7651, 0.8803], ["Y", 0.1545, 0.4976, 0.49], ["Y", 0.9998, 0.8055, 0.7015], ["O", 0.3531, 0.4974, 0.2568], ["O", 0.1601, 0.6132, 0.5774], ["O", 0.2656, 0.2194, 0.6417], ["Y", 0.6821, 0.8084, 0.7472], ["Y", 0.7742, 0.8397, 0.4076], ["Y", 0.9691, 0.9843, 0.8158], ["O", 0.6278, 0.1748, 0.6903], ["Y", 0.2468, 0.2832, 0.8494], ["O", 0.2123, 0.4549, 0.8763], ["O", 0.8621, 0.0957, 0.6362], ["O", 0.5299, 0.7336, 0.8148], ["O", 0.8951, 0.5792, 0.7336], ["O", 0.7176, 0.7793, 0.587], ["Y", 0.1055, 0.8208, 0.4497], ["O", 0.5489, 0.8531, 0.5147], ["O", 0.2031, 0.0179, 0.3998], ["O", 0.7878, 0.7621, 0.8411], ["O", 0.5712, 0.3687, 0.6667], ["O", 0.0933, 0.5778, 0.8016], ["O", 0.6166, 0.9041, 0.3926], ["O", 0.2289, 0.31, 0.3521], ["Y", 0.8683, 0.3174, 0.4165], ["O", 0.4148, 0.1936, 0.5499], ["Y", 0.8659, 0.2361, 0.8532], ["Y", 0.9297, 0.8453, 0.5552], ["O", 0.43, 0.7442, 0.6091], ["O", 0.8255, 0.485, 0.3897], ["O", 0.6394, 0.2082, 0.4235], ["O", 0.0167, 0.4851, 0.2835], ["Y", 0.2461, 0.9606, 0.3123], ["Y", 0.3902, 0.348, 0.7122], ["O", 0.042, 0.8165, 0.2698], ["O", 0.695, 0.8469, 0.2678], ["Y", 0.2972, 0.6108, 0.8063], ["O", 0.7428, 0.4999, 0.2697], ["Y", 0.534, 0.6651, 0.5327], ["Y", 0.3139, 0.3233, 0.5533], ["Y", 0.638, 0.9836, 0.3082], ["O", 0.4485, 0.5054, 0.6079], ["Y", 0.4051, 0.4474, 0.4126], ["Y", 0.6401, 0.0422, 0.4677], ["O", 0.9271, 0.4119, 0.5038], ["O", 0.8562, 0.3079, 0.7679], ["O", 0.8718, 0.1479, 0.4665], ["O", 0.6228, 0.5971, 0.7272], ["Y", 0.3699, 0.7967, 0.3942], ["Y", 0.0616, 0.1378, 0.6785], ["O", 0.4592, 0.4021, 0.887], ["O", 0.5305, 0.3581, 0.4308], ["O", 0.2228, 0.9166, 0.6948], ["Y", 0.9401, 0.5524, 0.5746], ["Y", 0.5264, 0.259, 0.8691], ["Y", 0.394, 0.1456, 0.4564], ["Y", 0.5483, 0.936, 0.8429], ["O", 0.3628, 0.6079, 0.3754], ["Y", 0.9338, 0.6138, 0.8255], ["Y", 0.6873, 0.3639, 0.7401], ["O", 0.9333, 0.4461, 0.8889], ["Y", 0.6001, 0.2362, 0.6024], ["Y", 0.3269, 0.2805, 0.2804], ["Y", 0.911, 0.2465, 0.5652], ["O", 0.4111, 0.9613, 0.4605], ["O", 0.429, 0.9843, 0.6111], ["O", 0.8895, 0.3813, 0.6334], ["O", 0.9019, 0.9268, 0.7285], ["O", 0.0575, 0.8463, 0.8008], ["O", 0.0177, 0.1672, 0.8616], ["O", 0.2619, 0.245, 0.4663], ["Y", 0.6176, 0.3278, 0.3476], ["Y", 0.9388, 0.9317, 0.2779], ["Y", 0.0744, 0.1319, 0.4163], ["O", 0.7006, 0.4522, 0.5612], ["O", 0.5148, 0.4551, 0.3292], ["O", 0.1348, 0.3477, 0.5646], ["Y", 0.3898, 0.8613, 0.6907], ["O", 0.2198, 0.7019, 0.4666], ["Y", 0.2775, 0.0199, 0.7846], ["O", 0.6416, 0.6434, 0.458], ["O", 0.1758, 0.8986, 0.5368], ["O", 0.608, 0.9091, 0.6949], ["O", 0.6875, 0.1248, 0.5574], ["Y", 0.3344, 0.823, 0.542], ["O", 0.1538, 0.0855, 0.2722], ["H", 0.336, 0.5242, 0.2203], ["H", 0.8316, 0.2833, 0.2939], ["H", 0.7467, 0.4607, 0.234], ["H", 0.0081, 0.4736, 0.2428], ["H", 0.0297, 0.4833, 0.8833], ["H", 0.2821, 0.7799, 0.8913], ["H", 0.7567, 0.7806, 0.8764], ["H", 0.2251, 0.4935, 0.9136]]}, "structure_after_r2scan": {"lattice_angstrom": [[11.424, 0.0, 0.0], [-5.712, 9.894, 0.0], [0.0, 0.0, 23.493]], "sites_fractional": [["W", 0.1023, 0.6448, 0.0715], ["Se", 0.769, 0.311, 0.001], ["Se", 0.7694, 0.311, 0.1435], ["W", 0.2681, 0.9783, 0.0709], ["Se", 0.936, 0.6431, 0.9994], ["Se", 0.9375, 0.6462, 0.1426], ["W", 0.101, 0.1422, 0.0701], ["Se", 0.7698, 0.812, 0.9994], ["Se", 0.7705, 0.8094, 0.1413], ["W", 0.2706, 0.4776, 0.0705], ["Se", 0.9338, 0.1444, 0.9999], ["Se", 0.9362, 0.1427, 0.1428], ["W", 0.4356, 0.8117, 0.0708], ["Se", 0.1015, 0.4771, 0.0011], ["Se", 0.104, 0.478, 0.1419], ["W", 0.4366, 0.3106, 0.07], ["Se", 0.1026, 0.9774, 0.9983], ["Se", 0.1011, 0.977, 0.1419], ["W", 0.6027, 0.6439, 0.07], ["Se", 0.2689, 0.3096, 0.999], ["Se", 0.2686, 0.308, 0.1404], ["W", 0.7687, 0.9775, 0.0715], ["Se", 0.4363, 0.6452, 0.9989], ["Se", 0.4381, 0.6466, 0.1408], ["W", 0.603, 0.1444, 0.072], ["Se", 0.2678, 0.8114, 0.0005], ["Se", 0.2694, 0.8122, 0.1425], ["W", 0.7704, 0.4784, 0.0719], ["Se", 0.4377, 0.1439, 0.9998], ["Se", 0.435, 0.1443, 0.1423], ["W", 0.9373, 0.8108, 0.0702], ["Se", 0.6052, 0.4778, 0.9997], ["Se", 0.6008, 0.4778, 0.142], ["W", 0.9353, 0.3103, 0.072], ["Se", 0.6026, 0.9781, 0.0001], ["Se", 0.6021, 0.9768, 0.1429], ["O", 0.3647, 0.4553, 0.7842], ["Y", 0.6846, 0.5818, 0.6337], ["O", 0.4215, 0.9385, 0.7819], ["O", 0.0603, 0.9737, 0.6287], ["Y", 0.6707, 0.6494, 0.2844], ["Y", 0.0318, 0.4826, 0.718], ["Y", 0.971, 0.647, 0.3239], ["Y", 0.1896, 0.4627, 0.3313], ["O", 0.7719, 0.2282, 0.3171], ["Y", 0.273, 0.5355, 0.6317], ["O", 0.1682, 0.7713, 0.366], ["Y", 0.5758, 0.5552, 0.8242], ["O", 0.0833, 0.3714, 0.4101], ["O", 0.4366, 0.9173, 0.314], ["O", 0.4785, 0.2657, 0.7749], ["Y", 0.277, 0.0365, 0.6127], ["O", 0.9101, 0.6937, 0.6244], ["O", 0.2659, 0.642, 0.7103], ["Y", 0.78, 0.1301, 0.7137], ["O", 0.9797, 0.9422, 0.4671], ["O", 0.3129, 0.1245, 0.8668], ["O", 0.8328, 0.7455, 0.3443], ["O", 0.9297, 0.0333, 0.3565], ["Y", 0.7453, 0.5242, 0.4668], ["O", 0.7121, 0.4623, 0.8289], ["O", 0.1208, 0.3577, 0.6908], ["O", 0.6524, 0.1517, 0.8733], ["O", 0.7695, 0.0226, 0.8016], ["Y", 0.6485, 0.935, 0.6031], ["O", 0.9389, 0.6878, 0.4988], ["O", 0.4459, 0.1867, 0.3053], ["O", 0.3651, 0.5116, 0.4968], ["O", 0.1686, 0.1414, 0.7661], ["O", 0.3638, 0.7686, 0.8827], ["Y", 0.1645, 0.495, 0.4896], ["Y", 0.0098, 0.8121, 0.702], ["O", 0.3, 0.4609, 0.252], ["O", 0.1665, 0.6082, 0.5778], ["O", 0.2788, 0.2265, 0.6435], ["Y", 0.6899, 0.8122, 0.7474], ["Y", 0.7958, 0.8622, 0.4138], ["Y", 0.9748, 0.9897, 0.8158], ["O", 0.6361, 0.1783, 0.691], ["Y", 0.2527, 0.2872, 0.8482], ["O", 0.2227, 0.4616, 0.8794], ["O", 0.8689, 0.0966, 0.6353], ["O", 0.5374, 0.7377, 0.8153], ["O", 0.9005, 0.5831, 0.7341], ["O", 0.7293, 0.7845, 0.5875], ["Y", 0.1289, 0.8386, 0.452], ["O", 0.5505, 0.8517, 0.5155], ["O", 0.2232, 0.0329, 0.3987], ["O", 0.7922, 0.7669, 0.8396], ["O", 0.5889, 0.3781, 0.6665], ["O", 0.0982, 0.5784, 0.8021], ["O", 0.6253, 0.9074, 0.394], ["O", 0.2511, 0.3149, 0.3537], ["Y", 0.872, 0.3115, 0.4177], ["O", 0.4297, 0.1985, 0.5502], ["Y", 0.8712, 0.2395, 0.8527], ["Y", 0.9466, 0.853, 0.5568], ["O", 0.4374, 0.742, 0.6105], ["O", 0.8393, 0.4852, 0.3893], ["O", 0.6409, 0.2015, 0.4183], ["O", 0.0282, 0.4946, 0.2864], ["Y", 0.2641, 0.9716, 0.3123], ["Y", 0.4103, 0.3649, 0.7096], ["O", 0.0542, 0.8239, 0.2707], ["O", 0.7182, 0.8615, 0.2691], ["Y", 0.3042, 0.6141, 0.8068], ["O", 0.7667, 0.5158, 0.2694], ["Y", 0.5446, 0.6683, 0.5342], ["Y", 0.3274, 0.3276, 0.5542], ["Y", 0.6494, 0.9913, 0.3108], ["O", 0.4588, 0.507, 0.6103], ["Y", 0.4251, 0.4602, 0.4121], ["Y", 0.6375, 0.041, 0.4696], ["O", 0.9362, 0.4124, 0.5025], ["O", 0.8629, 0.3131, 0.7678], ["O", 0.8628, 0.1389, 0.4698], ["O", 0.6264, 0.5992, 0.7269], ["Y", 0.3764, 0.7979, 0.3947], ["Y", 0.0715, 0.1431, 0.6785], ["O", 0.4637, 0.4064, 0.8874], ["O", 0.5529, 0.3709, 0.4261], ["O", 0.2326, 0.9206, 0.6964], ["Y", 0.9503, 0.5564, 0.5719], ["Y", 0.5327, 0.2637, 0.8677], ["Y", 0.4155, 0.1594, 0.4549], ["Y", 0.5553, 0.9394, 0.843], ["O", 0.3601, 0.6051, 0.3758], ["Y", 0.9395, 0.6167, 0.8259], ["Y", 0.6974, 0.3678, 0.7409], ["O", 0.9358, 0.4482, 0.8913], ["Y", 0.6202, 0.2494, 0.6028], ["Y", 0.3404, 0.291, 0.2787], ["Y", 0.9162, 0.2449, 0.5639], ["O", 0.4066, 0.9602, 0.4619], ["O", 0.4378, 0.981, 0.6124], ["O", 0.8844, 0.3807, 0.6303], ["O", 0.9082, 0.9305, 0.728], ["O", 0.0631, 0.8498, 0.801], ["O", 0.0243, 0.173, 0.863], ["O", 0.288, 0.2582, 0.4662], ["Y", 0.6337, 0.3352, 0.3443], ["Y", 0.9586, 0.9464, 0.2816], ["Y", 0.1016, 0.1485, 0.4163], ["O", 0.7119, 0.4647, 0.5584], ["O", 0.5302, 0.4716, 0.3243], ["O", 0.1422, 0.3435, 0.5634], ["Y", 0.3971, 0.8624, 0.6923], ["O", 0.2255, 0.699, 0.4671], ["Y", 0.2818, 0.0228, 0.785], ["O", 0.6533, 0.6549, 0.457], ["O", 0.1824, 0.8946, 0.5428], ["O", 0.6159, 0.9141, 0.696], ["O", 0.6912, 0.1262, 0.5581], ["Y", 0.3381, 0.8184, 0.5441], ["O", 0.1698, 0.0948, 0.27], ["H", 0.3162, 0.5238, 0.2215], ["H", 0.8444, 0.2891, 0.292], ["H", 0.7816, 0.4817, 0.2344], ["H", 0.0361, 0.4939, 0.2455], ["H", 0.0329, 0.4839, 0.8892], ["H", 0.292, 0.7869, 0.8907], ["H", 0.7553, 0.7882, 0.8725], ["H", 0.2679, 0.5142, 0.9127]]}, "definitions": "The barrier for holes is the channel's valence edge less the insulator's, and that for electrons is the insulator's conduction edge less the channel's. By our own rule, the glass's valence edge passes over one filled level for every 20 anions, which in oxides usually puts it 0.2 to 0.7 eV under the highest, and with nitrogen can put it further. Its conduction edge passes over up to as many empty levels that are spread over fewer than ten atoms.", "run_times": ["r²SCAN and HSE06 on the channel in our DFT code, 2 runs (3 to 12 atoms): 24 to 45 s each on 16 vCPUs (AMD EPYC, Intel Xeon).", "melt, quench and vibrations of the glass with PET-MAD, 6 runs (100 atoms): 794 to 1,457 s each on 4 vCPUs (AMD EPYC, Intel Xeon).", "r²SCAN relaxation of the glass in our DFT code, 6 runs (100 atoms): 71 to 793 s each on 16 vCPUs (AMD EPYC, Intel Xeon).", "levels of the glass in our DFT code, once with HSE06 and twice with dielectric-dependent PBE0, 6 runs (100 atoms): 268 to 374 s each on 16 vCPUs (AMD EPYC, Intel Xeon).", "melt and quench of the film with PET-MAD, 16 runs (127 atoms): 957 to 2,877 s each on 4 vCPUs (AMD EPYC, Intel Xeon).", "relaxation of the sheet on the film with PET-MAD and D3, 16 runs (163 atoms): 288 to 677 s each on 4 vCPUs (AMD EPYC).", "r²SCAN+rVV10 relaxation of the stack in our DFT code, 16 runs (163 atoms): 70 to 214 s each on 16 vCPUs (AMD EPYC, Intel Xeon)."]}